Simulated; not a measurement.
{"formula": "KHSiO3", "space_group": "Cmce", "property": "Bader charges", "method": {"name": "r²SCAN, with Bader's analysis of the density", "program": "our DFT code", "known_error": "In our tests on over 100 crystals, our DFT code's and VASP's mean charges of an element differed by 0.01 e in the median, and by about 0.3 e at most, in perchlorates, where our DFT code's match a calculation with all the electrons."}, "notes": ["Sites are numbered by element in the order of the structure's list, and are given only where an element's atoms differ by 0.05 e or more.", "A Bader charge is not an oxidation state: in a salt it's usually smaller, and in an alloy it also counts how the atoms share the space.", "Our own script averages the atoms' charges, and gives any maximum of the density on a bond between two like atoms of a non-metal or metalloid to those atoms.", "The remaining notes are on the crystal's structure and ground state.", "The gap in r²SCAN is typically 20 to 30% too narrow, by our tests."], "structure": {"cell": {"a": 11.537, "b": 9.622, "c": 11.221}, "sites": [["K", "8e", 0.25, 0.2378, 0.25], ["K", "8f", 0, 0.1806, 0.5424], ["H", "8c", 0.25, 0.25, 0], ["H", "8f", 0, 0.1659, 0.3092], ["Si", "8d", 0.1976, 0, 0], ["Si", "8f", 0, 0.0161, 0.8152], ["O", "8f", 0, 0.0606, 0.3149], ["O", "8f", 0, 0.1789, 0.8004], ["O", "16g", 0.1131, 0.0469, 0.1122], ["O", "16g", 0.2273, 0.1346, 0.5339]], "relaxed_in": "r²SCAN", "starting_structure": "a measured one from the Crystallography Open Database"}, "values": {"mean_charges_e": {"K": 0.88, "H": 0.65, "Si": 3.32, "O": -1.62}, "charges_of_unlike_sites_e": {"O1": -1.54, "O2": -1.62, "O3": -1.7, "O4": -1.57}, "mean_basin_volumes_Å3": {"K": 19.8, "H": 1.2, "Si": 2.8, "O": 17.9}}, "ground_state": {"method": "r²SCAN", "program": "our DFT code", "energy_above_hull_meV_per_atom": 0, "magnetic_order": "none"}, "run_times": {"this_property": ["Our DFT code, r²SCAN single point with Bader charges (48 atoms, 72 k-points): 28 s on 16 vCPUs (AMD EPYC)."]}}